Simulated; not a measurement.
{"material": "YIr₂ on Si(111)", "family": "metallic compounds on silicon and germanium", "design": {"semiconductor": "Si", "face": "(111)", "contact": "YIr2"}, "name": "YIr₂ on Si(111)", "semiconductor": "Si", "semiconductor_face": "(111)", "contact": "YIr2", "contact_structure": "relaxed from COD 2310885", "contact_space_group": "Fd-3m", "spin": "none, so any magnetic order is left out", "terminating_element": null, "segregated_element": null, "method": "Periodic cells of alternating semiconductor and contact, each with two interfaces and its own orientation of the contact, which takes the strain. The learned potential PET-MAD chose each cell's endings and arrangement. Our DFT code then relaxed all but the semiconductor's middle in r²SCAN (PAW, 480 eV). A barrier joins r²SCAN's Fermi level to the bulk's HSE06 band edges through the electrostatic potential in that middle, with spin–orbit coupling in the valence edge. It and the interface energy are means of the cell's two interfaces. The interface energy is against the bulk semiconductor and the strained contact, whose strain energy is the learned potential's, at the chemical potentials given, which are in the middle of any range that is left free, and against the pure element for any added atoms. That with no reservoir has each cell at the potentials that favour it least, of those that the two crystals allow. A relaxation has settled once its forces are under 0.12 eV/Å and the next step promises under 0.03 eV, or once they are under 0.35 eV/Å and two steps have gained under 0.03 eV.", "check_against_measurements": {"summary": "This method failed its comparison with measurements on such contacts. Against published barriers of 12 compound contacts on Si and Ge, half of them sputtered nitrides and most with one reading, it was 0.30 eV off (root mean square). The difference between two contacts was 0.36 eV off, which is worse than the 0.26 eV of predicting none, and had the right sign in only 7 of 18 pairs that differ by 0.2 eV or more. Three of the nitrides, including the worst miss, had an amorphous layer at the interface, which the calculation lacks, but it fails without them too. SiGe and interface energies are unchecked. So these values are this method's, and aren't known to be a real contact's.", "properties": {}}, "notes": ["every interface is clean and at 0 K; the search lets the outer 3 to 4 Å of each crystal mix, which for a reactive metal can take up most or all of the contact, as that may be only 11 Å thick", "the search is short and can miss the lowest arrangement, and the barriers have no image lowering or band bending", "the k-mesh is shifted to leave out the zone's centre, so states at a band's very edge aren't sampled; a negative barrier means that the Fermi level lies in the band, and its size is rough", "VASP supplied the band edges' small steps from the k-mesh to the true extrema, and the spin–orbit shift"], "caution": "Some of these results are doubtful; see the notes after them.", "electron_barrier_eV": 0.56, "hole_barrier_eV": 0.56, "hse06_band_gap_eV": 1.12, "interface_energy_J_per_m2": -0.37, "interface_energy_with_no_reservoir_J_per_m2": -0.2, "values_are": "means over the cells", "cells_without_a_result": 0, "barrier_standard_error_eV": 0.1, "barrier_standard_error_is": "from the 0.14 eV by which such a contact's cells usually scatter", "chemical_potentials_against_the_elements_eV": {"Si": 0.0, "Y": -1.33, "Ir": -0.66}, "cells": [{"contact_face": "(111)", "contact_strains_percent": [-4.5, -4.5], "area_angstrom2": 89.7, "formula": "Ir50Si111Y26", "electron_barrier_eV": 0.51, "hole_barrier_eV": 0.61, "interface_energy_J_per_m2": -0.39, "rough_electron_barriers_at_the_semiconductors_upper_and_lower_faces_from_the_field_in_its_middle_eV": [0.46, 0.57], "k_mesh": [4, 4, 1], "largest_force_eV_per_angstrom": 0.108, "relaxation_settled": true, "thickest_mixed_layer_angstrom": 2.2, "contact_atoms": 76, "contact_atoms_over_3.6_angstrom_from_the_semiconductors": 36, "structure_from_the_learned_potential": {"lattice_angstrom": [[-1.923, 9.993, 0.0], [-7.693, -6.662, 0.0], [-0.727, 1.887, 38.239]], "species": ["Y", "Y", "Y", "Y", "Ir", "Ir", "Ir", "Ir", "Y", "Y", "Y", "Y", "Si", "Si", "Si", "Si", "Si", "Ir", "Ir", "Ir", "Ir", "Ir", "Ir", "Ir", "Si", "Si", "Ir", "Y", "Si", "Si", "Si", "Si", "Si", "Si", "Si", "Si", "Si", "Si", "Si", "Si", "Si", "Si", "Si", "Si", "Si", "Si", "Si", "Si", "Si", "Si", "Si", "Si", "Si", "Si", "Si", "Si", "Si", "Si", "Si", "Si", "Si", "Si", "Si", "Si", "Si", "Si", "Si", "Si", "Si", "Si", "Si", "Si", "Si", "Si", "Si", "Si", "Si", "Si", "Si", "Si", "Si", "Si", "Si", "Si", "Si", "Si", "Si", "Si", "Si", "Si", "Si", "Si", "Si", "Si", "Si", "Si", "Si", "Si", "Si", "Si", "Si", "Si", "Si", "Si", "Si", "Si", "Si", "Si", "Si", "Si", "Si", "Si", "Si", "Si", "Si", "Si", "Si", "Si", "Si", "Si", "Si", "Si", "Y", "Si", "Ir", "Si", "Si", "Ir", "Ir", "Ir", "Ir", "Ir", "Si", "Si", "Si", "Si", "Si", "Si", "Si", "Y", "Y", "Y", "Y", "Ir", "Ir", "Ir", "Ir", "Y", "Y", "Y", "Y", "Ir", "Ir", "Ir", "Ir", "Ir", "Ir", "Ir", "Ir", "Ir", "Ir", "Ir", "Ir", "Y", "Y", "Y", "Y", "Ir", "Ir", "Ir", "Ir", "Y", "Y", "Y", "Y", "Ir", "Ir", "Ir", "Ir", "Ir", "Ir", "Ir", "Ir", "Ir", "Ir", "Ir", "Ir"], "cartesian_positions_angstrom": [[-6.801, 0.491, -15.342], [-2.942, 3.819, -15.332], [-1.978, -1.135, -15.286], [-5.878, -4.489, -15.31], [-7.808, -2.294, -14.716], [-8.692, 2.688, -14.624], [-4.913, 6.076, -14.567], [-3.904, 1.137, -14.583], [-5.826, 3.284, -14.154], [-2.03, 6.581, -14.112], [-4.937, -1.579, -14.094], [-0.893, 1.436, -13.776], [-1.405, 4.112, -12.741], [-7.795, 1.628, -12.675], [-4.462, 7.443, -12.589], [-6.262, 5.694, -12.536], [-3.523, 2.432, -12.557], [-6.528, -3.313, -12.547], [-3.041, -0.205, -12.354], [-7.448, -0.788, -12.305], [-3.888, 4.784, -12.106], [-2.444, 8.73, -12.069], [-7.959, 4.003, -11.982], [-5.432, 1.132, -11.893], [-5.72, 3.45, -10.966], [-1.135, 0.535, -10.736], [-1.842, 2.82, -10.714], [-4.979, -1.702, -10.678], [-3.207, 6.785, -10.624], [-1.451, 5.272, -10.697], [-6.985, -4.248, -10.483], [-3.593, 1.046, -10.349], [-7.169, 0.509, -10.342], [-8.573, 2.46, -10.294], [-5.746, 3.38, -8.452], [-3.839, 6.7, -8.332], [-1.942, 3.299, -8.357], [-5.918, -3.444, -8.327], [-9.575, 3.278, -8.263], [-3.848, 0.098, -8.184], [-7.615, -0.04, -8.113], [-3.889, -2.226, -7.564], [-3.853, 4.455, -7.525], [-7.646, 4.392, -7.464], [-5.756, 1.215, -7.426], [-7.731, -2.276, -7.437], [-1.921, 7.735, -7.434], [-1.877, 1.114, -7.417], [-7.693, -2.221, -5.104], [-1.923, 7.773, -5.104], [-5.77, 1.11, -5.104], [-7.693, 4.442, -5.104], [-1.923, 1.11, -5.104], [-3.846, 4.442, -5.104], [-3.846, -2.221, -5.104], [-5.77, -1.11, -4.318], [-7.693, 2.221, -4.318], [-3.846, 2.221, -4.318], [-5.77, 5.552, -4.318], [-7.693, -4.442, -4.318], [-1.923, 5.552, -4.318], [-1.923, -1.11, -4.318], [-5.77, -1.11, -1.963], [-7.693, 2.221, -1.963], [-3.846, 2.221, -1.963], [-5.77, 5.552, -1.963], [-7.693, -4.442, -1.963], [-1.923, 5.552, -1.963], [-1.923, -1.11, -1.963], [-3.846, 0.0, -1.178], [-5.77, 3.331, -1.178], [-1.923, 3.331, -1.178], [-3.846, 6.662, -1.178], [-5.77, -3.331, -1.178], [-7.693, 0.0, -1.178], [-1.923, 9.993, -1.178], [-3.846, 0.0, 1.178], [-5.77, 3.331, 1.178], [-1.923, 3.331, 1.178], [-3.846, 6.662, 1.178], [-5.77, -3.331, 1.178], [-7.693, 0.0, 1.178], [-1.923, 9.993, 1.178], [-1.923, 1.11, 1.963], [-3.846, 4.442, 1.963], [-7.693, -2.221, 1.963], [-1.923, 7.773, 1.963], [-3.846, -2.221, 1.963], [-5.77, 1.11, 1.963], [-7.693, 4.442, 1.963], [-1.923, 1.11, 4.318], [-3.846, 4.442, 4.318], [-7.693, -2.221, 4.318], [-1.923, 7.773, 4.318], [-3.846, -2.221, 4.318], [-5.77, 1.11, 4.318], [-7.693, 4.442, 4.318], [-7.693, -4.442, 5.104], [-1.923, 5.552, 5.104], [-5.77, -1.11, 5.104], [-7.693, 2.221, 5.104], [-1.923, -1.11, 5.104], [-3.846, 2.221, 5.104], [-5.77, 5.552, 5.104], [-5.794, 5.553, 7.39], [-7.756, -4.351, 7.423], [-5.788, -1.103, 7.479], [-3.89, 2.258, 7.49], [-7.683, 2.21, 7.487], [-1.967, -1.187, 7.525], [-1.954, 5.552, 7.485], [-7.687, -6.592, 8.086], [-5.775, -3.353, 8.192], [-5.808, 3.38, 8.278], [-3.853, 0.037, 8.326], [-7.714, -0.014, 8.332], [-1.986, 3.357, 8.356], [-3.899, 6.497, 8.408], [-7.706, -5.631, 10.256], [-2.617, 0.808, 10.346], [-5.8, 4.344, 10.44], [-5.57, -3.96, 10.458], [-2.702, 8.296, 10.489], [-4.759, -0.486, 10.662], [-3.608, 5.497, 10.658], [-7.102, -0.077, 10.662], [-2.078, 3.365, 10.784], [-7.586, -3.912, 11.874], [-5.17, -2.399, 12.15], [-8.658, 3.423, 12.21], [-2.974, -0.72, 12.188], [-3.688, 1.983, 12.174], [-4.74, 6.931, 12.292], [-6.053, 2.778, 12.368], [-7.629, -1.651, 12.372], [-8.107, 1.164, 12.402], [-2.161, 6.046, 12.484], [-4.207, 4.278, 12.559], [-1.283, 0.932, 12.645], [-5.51, 0.176, 13.774], [-6.78, 5.229, 13.783], [-2.709, 8.501, 14.1], [-1.795, 3.482, 14.09], [-3.736, 5.753, 14.414], [-7.416, 2.324, 14.47], [-6.666, -2.532, 14.473], [-2.694, 0.75, 14.587], [-3.724, -2.052, 15.138], [-4.687, 2.953, 15.202], [-8.451, -0.37, 15.217], [-7.515, -5.37, 15.238], [-5.639, -3.714, 16.702], [-1.761, -0.373, 16.781], [-6.562, 1.287, 16.866], [-2.744, 4.621, 16.75], [-6.087, -1.205, 16.714], [-2.253, 2.123, 16.835], [-7.044, 3.792, 16.733], [-3.208, 7.119, 16.802], [-8.021, -2.864, 16.889], [-4.17, 0.442, 16.777], [-8.96, 2.116, 16.793], [-5.149, 5.478, 16.761], [-8.489, -0.378, 18.503], [-4.652, 2.962, 18.496], [-7.529, -5.376, 18.505], [-3.699, -2.038, 18.464], [-6.584, 5.194, 19.025], [-2.737, 8.514, 19.045], [-5.59, 0.159, 19.077], [-1.801, 3.512, 19.071], [-6.56, -2.591, 19.629], [-2.731, 0.73, 19.646], [-7.533, 2.409, 19.615], [-3.689, 5.726, 19.604], [-5.59, 4.067, 21.255], [-1.768, 7.384, 21.254], [-4.649, -0.922, 21.441], [-0.798, 2.382, 21.275], [-4.166, -3.421, 21.305], [-0.312, -0.112, 21.369], [-5.12, 1.582, 21.306], [-1.278, 4.882, 21.311], [-6.074, -5.099, 21.372], [-2.247, -1.763, 21.316], [-7.044, -0.093, 21.318], [-3.175, 3.228, 21.49]]}, "structure_relaxed_in_r2scan": {"lattice_angstrom": [[-1.923, 9.993, 0.0], [-7.693, -6.662, 0.0], [-0.556, 1.848, 38.353]], "species": ["Y", "Y", "Y", "Y", "Ir", "Ir", "Ir", "Ir", "Y", "Y", "Y", "Y", "Si", "Si", "Si", "Si", "Si", "Ir", "Ir", "Ir", "Ir", "Ir", "Ir", "Ir", "Si", "Si", "Ir", "Y", "Si", "Si", "Si", "Si", "Si", "Si", "Si", "Si", "Si", "Si", "Si", "Si", "Si", "Si", "Si", "Si", "Si", "Si", "Si", "Si", "Si", "Si", "Si", "Si", "Si", "Si", "Si", "Si", "Si", "Si", "Si", "Si", "Si", "Si", "Si", "Si", "Si", "Si", "Si", "Si", "Si", "Si", "Si", "Si", "Si", "Si", "Si", "Si", "Si", "Si", "Si", "Si", "Si", "Si", "Si", "Si", "Si", "Si", "Si", "Si", "Si", "Si", "Si", "Si", "Si", "Si", "Si", "Si", "Si", "Si", "Si", "Si", "Si", "Si", "Si", "Si", "Si", "Si", "Si", "Si", "Si", "Si", "Si", "Si", "Si", "Si", "Si", "Si", "Si", "Si", "Si", "Si", "Si", "Si", "Y", "Si", "Ir", "Si", "Si", "Ir", "Ir", "Ir", "Ir", "Ir", "Si", "Si", "Si", "Si", "Si", "Si", "Si", "Y", "Y", "Y", "Y", "Ir", "Ir", "Ir", "Ir", "Y", "Y", "Y", "Y", "Ir", "Ir", "Ir", "Ir", "Ir", "Ir", "Ir", "Ir", "Ir", "Ir", "Ir", "Ir", "Y", "Y", "Y", "Y", "Ir", "Ir", "Ir", "Ir", "Y", "Y", "Y", "Y", "Ir", "Ir", "Ir", "Ir", "Ir", "Ir", "Ir", "Ir", "Ir", "Ir", "Ir", "Ir"], "cartesian_positions_angstrom": [[-6.958, 0.537, -15.41], [-3.118, 3.828, -15.361], [-2.164, -1.112, -15.307], [-6.078, -4.47, -15.362], [-8.052, -2.304, -14.777], [-8.881, 2.684, -14.688], [-5.164, 6.135, -14.707], [-4.087, 1.207, -14.551], [-5.99, 3.316, -14.187], [-2.188, 6.556, -14.174], [-5.171, -1.614, -14.147], [-1.096, 1.448, -13.744], [-1.574, 4.116, -12.753], [-7.998, 1.576, -12.752], [-4.6, 7.45, -12.717], [-6.543, 5.719, -12.667], [-3.682, 2.638, -12.494], [-6.762, -3.328, -12.476], [-3.327, -0.303, -12.374], [-7.581, -0.754, -12.322], [-4.299, 5.033, -12.149], [-2.6, 8.685, -12.132], [-8.032, 3.907, -12.024], [-5.585, 1.239, -11.861], [-5.831, 3.555, -10.954], [-1.522, 0.39, -10.926], [-1.703, 2.689, -10.742], [-5.22, -1.593, -10.652], [-3.33, 6.755, -10.669], [-1.603, 5.232, -10.72], [-6.932, -4.37, -10.447], [-3.728, 1.153, -10.36], [-7.373, 0.566, -10.356], [-8.823, 2.496, -10.288], [-5.744, 3.387, -8.462], [-3.832, 6.705, -8.347], [-1.897, 3.301, -8.412], [-5.861, -3.472, -8.335], [-9.551, 3.243, -8.173], [-3.86, 0.125, -8.196], [-7.602, -0.046, -8.119], [-3.878, -2.224, -7.57], [-3.824, 4.443, -7.548], [-7.627, 4.375, -7.437], [-5.762, 1.225, -7.418], [-7.696, -2.295, -7.456], [-1.904, 7.701, -7.409], [-1.867, 1.119, -7.439], [-7.693, -2.221, -5.104], [-1.923, 7.773, -5.104], [-5.77, 1.11, -5.104], [-7.693, 4.442, -5.104], [-1.923, 1.11, -5.104], [-3.846, 4.442, -5.104], [-3.846, -2.221, -5.104], [-5.77, -1.11, -4.318], [-7.693, 2.221, -4.318], [-3.846, 2.221, -4.318], [-5.77, 5.552, -4.318], [-7.693, -4.442, -4.318], [-1.923, 5.552, -4.318], [-1.923, -1.11, -4.318], [-5.77, -1.11, -1.963], [-7.693, 2.221, -1.963], [-3.846, 2.221, -1.963], [-5.77, 5.552, -1.963], [-7.693, -4.442, -1.963], [-1.923, 5.552, -1.963], [-1.923, -1.11, -1.963], [-3.846, 0.0, -1.178], [-5.77, 3.331, -1.178], [-1.923, 3.331, -1.178], [-3.846, 6.662, -1.178], [-5.77, -3.331, -1.178], [-7.693, 0.0, -1.178], [-1.923, 9.993, -1.178], [-3.846, 0.0, 1.178], [-5.77, 3.331, 1.178], [-1.923, 3.331, 1.178], [-3.846, 6.662, 1.178], [-5.77, -3.331, 1.178], [-7.693, 0.0, 1.178], [-1.923, 9.993, 1.178], [-1.923, 1.11, 1.963], [-3.846, 4.442, 1.963], [-7.693, -2.221, 1.963], [-1.923, 7.773, 1.963], [-3.846, -2.221, 1.963], [-5.77, 1.11, 1.963], [-7.693, 4.442, 1.963], [-1.923, 1.11, 4.318], [-3.846, 4.442, 4.318], [-7.693, -2.221, 4.318], [-1.923, 7.773, 4.318], [-3.846, -2.221, 4.318], [-5.77, 1.11, 4.318], [-7.693, 4.442, 4.318], [-7.693, -4.442, 5.104], [-1.923, 5.552, 5.104], [-5.77, -1.11, 5.104], [-7.693, 2.221, 5.104], [-1.923, -1.11, 5.104], [-3.846, 2.221, 5.104], [-5.77, 5.552, 5.104], [-5.789, 5.552, 7.386], [-7.763, -4.356, 7.421], [-5.786, -1.092, 7.473], [-3.885, 2.264, 7.484], [-7.688, 2.2, 7.492], [-1.997, -1.202, 7.522], [-1.95, 5.55, 7.471], [-7.711, -6.606, 8.069], [-5.772, -3.337, 8.159], [-5.82, 3.373, 8.284], [-3.872, 0.058, 8.359], [-7.712, -0.034, 8.339], [-1.985, 3.369, 8.353], [-3.893, 6.48, 8.394], [-7.642, -5.675, 10.245], [-2.537, 0.881, 10.344], [-5.916, 4.343, 10.443], [-5.62, -3.917, 10.419], [-2.72, 8.279, 10.442], [-4.758, -0.06, 10.779], [-3.752, 5.536, 10.669], [-7.108, -0.163, 10.695], [-2.148, 3.342, 10.764], [-7.631, -3.943, 11.838], [-5.301, -2.182, 11.95], [-8.592, 3.413, 12.171], [-2.949, -0.7, 12.192], [-3.854, 1.961, 12.091], [-4.832, 6.993, 12.275], [-6.14, 2.812, 12.393], [-7.692, -1.682, 12.399], [-8.126, 1.128, 12.41], [-2.238, 6.025, 12.46], [-4.281, 4.274, 12.562], [-1.24, 0.89, 12.626], [-5.511, 0.206, 13.8], [-6.842, 5.328, 13.641], [-2.695, 8.479, 14.08], [-1.835, 3.446, 14.002], [-3.779, 5.769, 14.412], [-7.458, 2.335, 14.504], [-6.69, -2.513, 14.48], [-2.678, 0.776, 14.567], [-3.718, -2.046, 15.134], [-4.714, 2.998, 15.171], [-8.468, -0.413, 15.203], [-7.486, -5.398, 15.23], [-5.573, -3.733, 16.602], [-1.712, -0.419, 16.663], [-6.524, 1.253, 16.706], [-2.697, 4.574, 16.587], [-6.061, -1.212, 16.758], [-2.238, 2.109, 16.825], [-7.044, 3.793, 16.758], [-3.192, 7.102, 16.799], [-7.967, -2.894, 16.962], [-4.112, 0.432, 16.965], [-8.906, 2.079, 16.97], [-5.091, 5.449, 16.93], [-8.449, -0.413, 18.498], [-4.604, 2.945, 18.482], [-7.5, -5.396, 18.513], [-3.649, -2.059, 18.476], [-6.576, 5.17, 19.065], [-2.736, 8.499, 19.077], [-5.6, 0.173, 19.108], [-1.783, 3.503, 19.085], [-6.526, -2.616, 19.681], [-2.687, 0.728, 19.719], [-7.473, 2.395, 19.666], [-3.652, 5.72, 19.673], [-5.532, 4.053, 21.215], [-1.721, 7.372, 21.205], [-4.608, -0.951, 21.251], [-0.764, 2.373, 21.255], [-4.158, -3.435, 21.369], [-0.295, -0.112, 21.343], [-5.093, 1.576, 21.391], [-1.275, 4.891, 21.298], [-6.028, -5.11, 21.518], [-2.2, -1.764, 21.528], [-6.999, -0.096, 21.521], [-3.122, 3.217, 21.663]]}}, {"contact_face": "(111)", "contact_strains_percent": [-4.5, -4.5], "area_angstrom2": 89.7, "formula": "Ir54Si119Y25", "electron_barrier_eV": 0.62, "hole_barrier_eV": 0.5, "interface_energy_J_per_m2": -0.36, "k_mesh": [4, 4, 1], "largest_force_eV_per_angstrom": 0.09, "relaxation_settled": true, "thickest_mixed_layer_angstrom": 2.4, "contact_atoms": 79, "contact_atoms_over_3.6_angstrom_from_the_semiconductors": 38, "structure_from_the_learned_potential": {"lattice_angstrom": [[-1.923, 9.993, 0.0], [-7.693, -6.662, 0.0], [-2.29, 2.821, 40.715]], "species": ["Y", "Y", "Y", "Y", "Ir", "Ir", "Ir", "Ir", "Y", "Y", "Y", "Y", "Si", "Si", "Si", "Si", "Ir", "Si", "Ir", "Ir", "Ir", "Ir", "Ir", "Ir", "Si", "Si", "Si", "Ir", "Y", "Si", "Si", "Si", "Si", "Si", "Si", "Si", "Si", "Si", "Si", "Si", "Si", "Si", "Si", "Si", "Si", "Si", "Si", "Si", "Si", "Si", "Si", "Si", "Si", "Si", "Si", "Si", "Si", "Si", "Si", "Si", "Si", "Si", "Si", "Si", "Si", "Si", "Si", "Si", "Si", "Si", "Si", "Si", "Si", "Si", "Si", "Si", "Si", "Si", "Si", "Si", "Si", "Si", "Si", "Si", "Si", "Si", "Si", "Si", "Si", "Si", "Si", "Si", "Si", "Si", "Si", "Si", "Si", "Si", "Si", "Si", "Si", "Si", "Si", "Si", "Si", "Si", "Si", "Si", "Si", "Si", "Si", "Si", "Si", "Si", "Si", "Si", "Si", "Si", "Si", "Si", "Si", "Si", "Si", "Si", "Si", "Si", "Si", "Si", "Si", "Si", "Si", "Si", "Si", "Ir", "Ir", "Si", "Si", "Si", "Ir", "Ir", "Ir", "Ir", "Ir", "Ir", "Ir", "Si", "Ir", "Si", "Si", "Si", "Y", "Y", "Y", "Y", "Ir", "Ir", "Ir", "Ir", "Y", "Y", "Y", "Y", "Ir", "Ir", "Ir", "Ir", "Ir", "Ir", "Ir", "Ir", "Ir", "Ir", "Ir", "Ir", "Y", "Y", "Y", "Y", "Ir", "Ir", "Ir", "Ir", "Y", "Y", "Y", "Y", "Ir", "Ir", "Ir", "Ir", "Ir", "Ir", "Ir", "Ir", "Ir", "Ir", "Ir", "Ir"], "cartesian_positions_angstrom": [[-3.583, 1.983, -15.748], [-4.606, 7.088, -15.679], [-8.457, 3.66, -15.685], [-7.439, -1.244, -15.621], [-1.755, -0.219, -15.013], [-6.471, 1.607, -14.99], [-5.535, -3.506, -14.943], [-2.554, 4.762, -14.934], [-5.55, 4.297, -14.566], [-0.579, 2.514, -14.41], [-1.868, 7.563, -14.362], [-4.639, -0.688, -14.304], [-3.188, 3.383, -13.143], [-7.61, 2.533, -12.982], [-4.447, -3.142, -12.908], [-1.07, 5.256, -12.889], [-2.696, 1.131, -12.863], [-5.078, 1.761, -12.852], [-0.238, -0.078, -12.744], [-2.442, -1.844, -12.616], [-7.037, 0.276, -12.532], [-7.57, 4.835, -12.265], [-6.78, -2.567, -12.182], [-3.331, 5.456, -12.073], [-5.399, 4.13, -11.675], [-0.833, 2.54, -11.443], [-2.13, -0.22, -10.955], [-4.48, 0.301, -10.846], [-1.693, 7.612, -10.826], [-4.716, 6.787, -10.628], [-7.377, -5.934, -10.542], [-6.584, -0.748, -10.506], [-5.278, -3.522, -10.49], [-2.631, 3.768, -10.453], [-4.682, 2.516, -10.192], [-3.94, 0.014, -8.492], [-7.596, -0.113, -8.333], [-3.933, 6.744, -8.317], [-9.566, 3.385, -8.29], [-1.968, 3.436, -8.203], [-5.72, -3.393, -8.184], [-5.679, 3.225, -8.164], [-1.9, 7.748, -7.574], [-1.985, 1.124, -7.547], [-7.671, -2.275, -7.452], [-3.867, -2.134, -7.45], [-7.615, 4.383, -7.449], [-3.871, 4.524, -7.421], [-5.757, 1.042, -7.398], [-7.693, -2.221, -5.104], [-1.923, 7.773, -5.104], [-5.77, 1.11, -5.104], [-7.693, 4.442, -5.104], [-1.923, 1.11, -5.104], [-3.846, 4.442, -5.104], [-3.846, -2.221, -5.104], [-5.77, -1.11, -4.318], [-7.693, 2.221, -4.318], [-3.846, 2.221, -4.318], [-5.77, 5.552, -4.318], [-7.693, -4.442, -4.318], [-1.923, 5.552, -4.318], [-1.923, -1.11, -4.318], [-5.77, -1.11, -1.963], [-7.693, 2.221, -1.963], [-3.846, 2.221, -1.963], [-5.77, 5.552, -1.963], [-7.693, -4.442, -1.963], [-1.923, 5.552, -1.963], [-1.923, -1.11, -1.963], [-3.846, 0.0, -1.178], [-5.77, 3.331, -1.178], [-1.923, 3.331, -1.178], [-3.846, 6.662, -1.178], [-5.77, -3.331, -1.178], [-7.693, 0.0, -1.178], [-1.923, 9.993, -1.178], [-3.846, 0.0, 1.178], [-5.77, 3.331, 1.178], [-1.923, 3.331, 1.178], [-3.846, 6.662, 1.178], [-5.77, -3.331, 1.178], [-7.693, 0.0, 1.178], [-1.923, 9.993, 1.178], [-1.923, 1.11, 1.963], [-3.846, 4.442, 1.963], [-7.693, -2.221, 1.963], [-1.923, 7.773, 1.963], [-3.846, -2.221, 1.963], [-5.77, 1.11, 1.963], [-7.693, 4.442, 1.963], [-1.923, 1.11, 4.318], [-3.846, 4.442, 4.318], [-7.693, -2.221, 4.318], [-1.923, 7.773, 4.318], [-3.846, -2.221, 4.318], [-5.77, 1.11, 4.318], [-7.693, 4.442, 4.318], [-7.693, -4.442, 5.104], [-1.923, 5.552, 5.104], [-5.77, -1.11, 5.104], [-7.693, 2.221, 5.104], [-1.923, -1.11, 5.104], [-3.846, 2.221, 5.104], [-5.77, 5.552, 5.104], [-5.754, 5.601, 7.396], [-5.807, -1.11, 7.435], [-3.843, 2.225, 7.478], [-7.71, 2.191, 7.473], [-1.906, -1.122, 7.487], [-7.714, -4.468, 7.491], [-1.934, 5.558, 7.501], [-5.796, 3.385, 8.128], [-3.881, -0.032, 8.172], [-5.772, -3.328, 8.186], [-1.93, 3.333, 8.306], [-7.683, -0.022, 8.325], [-9.591, 3.309, 8.33], [-3.865, 6.661, 8.343], [-6.044, 4.16, 10.298], [-5.196, -3.696, 10.404], [-3.948, -0.117, 10.482], [-1.997, 3.251, 10.679], [-7.672, -0.131, 10.701], [-3.966, 6.587, 10.747], [-1.962, 9.901, 10.732], [-2.054, 0.964, 11.235], [-1.904, 7.589, 11.559], [-3.922, 4.312, 11.6], [-5.716, 0.894, 11.665], [-7.877, -2.246, 11.745], [-3.842, -2.136, 11.736], [-8.022, 4.546, 11.933], [-6.046, 3.091, 12.3], [-5.927, -3.18, 12.572], [-8.035, 2.313, 13.17], [-2.596, 0.334, 13.403], [-2.595, 5.056, 13.436], [-4.784, 1.185, 13.927], [-1.626, 7.211, 13.967], [-3.932, -1.625, 14.096], [-8.096, -2.041, 14.166], [-0.346, -0.005, 14.258], [-4.571, 3.978, 14.286], [-7.447, 4.515, 14.351], [-6.234, -0.609, 14.382], [-2.375, 2.513, 14.407], [-5.637, 6.053, 14.504], [-7.638, -4.33, 14.503], [-3.622, 8.08, 14.64], [-6.916, 2.088, 15.835], [-5.87, -2.935, 16.174], [-2.924, 5.401, 16.211], [-2.271, 0.416, 16.317], [-5.066, -0.176, 16.53], [-2.209, 8.184, 16.623], [-5.861, 4.881, 16.643], [-1.015, 3.179, 16.645], [-4.055, 2.671, 17.167], [-6.877, -5.731, 17.222], [-7.839, -0.687, 17.225], [-3.064, -2.383, 17.399], [-2.536, 6.802, 18.927], [-6.407, 3.473, 18.903], [-1.598, 1.795, 18.85], [-5.453, -1.517, 18.882], [-8.33, 1.821, 18.764], [-4.458, 5.117, 18.922], [-7.35, -3.213, 18.964], [-3.554, 0.147, 18.997], [-1.129, -0.708, 18.984], [-4.948, -4.027, 18.935], [-2.05, 4.293, 18.901], [-5.942, 0.986, 18.751], [-6.876, -5.698, 20.574], [-3.017, -2.37, 20.663], [-7.826, -0.675, 20.564], [-3.998, 2.634, 20.55], [-3.016, 5.408, 21.176], [-6.905, 2.059, 21.132], [-2.069, 0.426, 21.19], [-5.882, -2.872, 21.188], [-2.045, 8.196, 21.761], [-5.896, 4.853, 21.718], [-1.102, 3.184, 21.731], [-4.96, -0.137, 21.746], [-3.489, 4.006, 23.472], [-7.361, 0.706, 23.538], [-2.507, -0.982, 23.441], [-6.366, -4.303, 23.342], [-1.552, 5.679, 23.363], [-5.416, 2.349, 23.3], [-0.608, 0.717, 23.461], [-4.436, -2.626, 23.492], [-3.947, 6.507, 23.501], [-7.821, 3.186, 23.488], [-3.034, 1.495, 23.492], [-6.861, -1.811, 23.5]]}, "structure_relaxed_in_r2scan": {"lattice_angstrom": [[-1.923, 9.993, 0.0], [-7.693, -6.662, 0.0], [-2.267, 2.81, 40.772]], "species": ["Y", "Y", "Y", "Y", "Ir", "Ir", "Ir", "Ir", "Y", "Y", "Y", "Y", "Si", "Si", "Si", "Si", "Ir", "Si", "Ir", "Ir", "Ir", "Ir", "Ir", "Ir", "Si", "Si", "Si", "Ir", "Y", "Si", "Si", "Si", "Si", "Si", "Si", "Si", "Si", "Si", "Si", "Si", "Si", "Si", "Si", "Si", "Si", "Si", "Si", "Si", "Si", "Si", "Si", "Si", "Si", "Si", "Si", "Si", "Si", "Si", "Si", "Si", "Si", "Si", "Si", "Si", "Si", "Si", "Si", "Si", "Si", "Si", "Si", "Si", "Si", "Si", "Si", "Si", "Si", "Si", "Si", "Si", "Si", "Si", "Si", "Si", "Si", "Si", "Si", "Si", "Si", "Si", "Si", "Si", "Si", "Si", "Si", "Si", "Si", "Si", "Si", "Si", "Si", "Si", "Si", "Si", "Si", "Si", "Si", "Si", "Si", "Si", "Si", "Si", "Si", "Si", "Si", "Si", "Si", "Si", "Si", "Si", "Si", "Si", "Si", "Si", "Si", "Si", "Si", "Si", "Si", "Si", "Si", "Si", "Si", "Ir", "Ir", "Si", "Si", "Si", "Ir", "Ir", "Ir", "Ir", "Ir", "Ir", "Ir", "Si", "Ir", "Si", "Si", "Si", "Y", "Y", "Y", "Y", "Ir", "Ir", "Ir", "Ir", "Y", "Y", "Y", "Y", "Ir", "Ir", "Ir", "Ir", "Ir", "Ir", "Ir", "Ir", "Ir", "Ir", "Ir", "Ir", "Y", "Y", "Y", "Y", "Ir", "Ir", "Ir", "Ir", "Y", "Y", "Y", "Y", "Ir", "Ir", "Ir", "Ir", "Ir", "Ir", "Ir", "Ir", "Ir", "Ir", "Ir", "Ir"], "cartesian_positions_angstrom": [[-3.584, 1.967, -15.761], [-4.625, 7.067, -15.701], [-8.49, 3.641, -15.675], [-7.465, -1.231, -15.614], [-1.797, -0.206, -15.029], [-6.515, 1.609, -15.015], [-5.564, -3.508, -14.986], [-2.575, 4.77, -14.921], [-5.561, 4.268, -14.572], [-0.597, 2.529, -14.394], [-1.916, 7.562, -14.271], [-4.662, -0.679, -14.263], [-3.21, 3.378, -13.143], [-7.682, 2.565, -12.982], [-4.473, -3.16, -12.945], [-1.052, 5.283, -12.821], [-2.787, 1.142, -12.867], [-5.13, 1.784, -12.86], [-0.326, 0.02, -12.657], [-2.458, -1.96, -12.663], [-7.07, 0.337, -12.514], [-7.556, 4.846, -12.28], [-6.732, -2.541, -12.193], [-3.309, 5.41, -12.036], [-5.41, 4.102, -11.713], [-0.748, 2.51, -11.443], [-2.24, -0.322, -11.017], [-4.549, 0.301, -10.819], [-1.712, 7.675, -10.756], [-4.717, 6.724, -10.618], [-7.235, -5.889, -10.524], [-6.655, -0.748, -10.51], [-5.27, -3.509, -10.503], [-2.588, 3.679, -10.466], [-4.689, 2.531, -10.185], [-3.953, 0.016, -8.482], [-7.604, -0.104, -8.327], [-3.938, 6.73, -8.321], [-9.575, 3.383, -8.306], [-1.95, 3.423, -8.212], [-5.719, -3.389, -8.199], [-5.689, 3.243, -8.158], [-1.904, 7.746, -7.568], [-1.998, 1.113, -7.553], [-7.664, -2.271, -7.447], [-3.864, -2.132, -7.452], [-7.63, 4.387, -7.448], [-3.856, 4.513, -7.414], [-5.758, 1.049, -7.399], [-7.693, -2.221, -5.104], [-1.923, 7.773, -5.104], [-5.77, 1.11, -5.104], [-7.693, 4.442, -5.104], [-1.923, 1.11, -5.104], [-3.846, 4.442, -5.104], [-3.846, -2.221, -5.104], [-5.77, -1.11, -4.318], [-7.693, 2.221, -4.318], [-3.846, 2.221, -4.318], [-5.77, 5.552, -4.318], [-7.693, -4.442, -4.318], [-1.923, 5.552, -4.318], [-1.923, -1.11, -4.318], [-5.77, -1.11, -1.963], [-7.693, 2.221, -1.963], [-3.846, 2.221, -1.963], [-5.77, 5.552, -1.963], [-7.693, -4.442, -1.963], [-1.923, 5.552, -1.963], [-1.923, -1.11, -1.963], [-3.846, 0.0, -1.178], [-5.77, 3.331, -1.178], [-1.923, 3.331, -1.178], [-3.846, 6.662, -1.178], [-5.77, -3.331, -1.178], [-7.693, 0.0, -1.178], [-1.923, 9.993, -1.178], [-3.846, 0.0, 1.178], [-5.77, 3.331, 1.178], [-1.923, 3.331, 1.178], [-3.846, 6.662, 1.178], [-5.77, -3.331, 1.178], [-7.693, 0.0, 1.178], [-1.923, 9.993, 1.178], [-1.923, 1.11, 1.963], [-3.846, 4.442, 1.963], [-7.693, -2.221, 1.963], [-1.923, 7.773, 1.963], [-3.846, -2.221, 1.963], [-5.77, 1.11, 1.963], [-7.693, 4.442, 1.963], [-1.923, 1.11, 4.318], [-3.846, 4.442, 4.318], [-7.693, -2.221, 4.318], [-1.923, 7.773, 4.318], [-3.846, -2.221, 4.318], [-5.77, 1.11, 4.318], [-7.693, 4.442, 4.318], [-7.693, -4.442, 5.104], [-1.923, 5.552, 5.104], [-5.77, -1.11, 5.104], [-7.693, 2.221, 5.104], [-1.923, -1.11, 5.104], [-3.846, 2.221, 5.104], [-5.77, 5.552, 5.104], [-5.761, 5.59, 7.397], [-5.807, -1.112, 7.426], [-3.846, 2.222, 7.474], [-7.715, 2.192, 7.469], [-1.91, -1.128, 7.484], [-7.721, -4.47, 7.491], [-1.936, 5.552, 7.501], [-5.799, 3.373, 8.135], [-3.881, -0.036, 8.161], [-5.777, -3.326, 8.178], [-1.937, 3.326, 8.311], [-7.685, -0.026, 8.309], [-9.598, 3.307, 8.32], [-3.868, 6.652, 8.335], [-6.04, 4.162, 10.304], [-5.183, -3.708, 10.397], [-3.979, -0.106, 10.466], [-2.001, 3.23, 10.685], [-7.677, -0.16, 10.673], [-3.955, 6.596, 10.742], [-1.938, 9.898, 10.712], [-2.05, 0.937, 11.206], [-1.897, 7.586, 11.532], [-3.939, 4.303, 11.605], [-5.757, 0.898, 11.642], [-7.914, -2.252, 11.739], [-3.833, -2.118, 11.723], [-8.01, 4.554, 11.894], [-6.081, 3.081, 12.329], [-5.921, -3.143, 12.546], [-8.129, 2.377, 13.109], [-2.608, 0.332, 13.401], [-2.577, 5.139, 13.419], [-4.8, 1.155, 13.854], [-1.66, 7.281, 13.955], [-3.944, -1.659, 14.082], [-8.113, -2.047, 14.161], [-0.401, 0.042, 14.262], [-4.522, 4.005, 14.23], [-7.507, 4.549, 14.367], [-6.226, -0.636, 14.327], [-2.382, 2.471, 14.446], [-5.651, 6.027, 14.492], [-7.667, -4.307, 14.528], [-3.641, 8.1, 14.642], [-6.898, 2.086, 15.675], [-5.868, -2.905, 16.18], [-2.91, 5.424, 16.179], [-2.245, 0.41, 16.333], [-5.053, -0.174, 16.529], [-2.219, 8.18, 16.645], [-5.856, 4.883, 16.641], [-0.989, 3.218, 16.693], [-4.046, 2.688, 17.138], [-6.85, -5.728, 17.2], [-7.822, -0.648, 17.224], [-3.059, -2.354, 17.41], [-2.508, 6.825, 18.975], [-6.384, 3.52, 19.029], [-1.597, 1.798, 18.828], [-5.446, -1.481, 18.929], [-8.302, 1.861, 18.679], [-4.418, 5.128, 18.808], [-7.349, -3.197, 19.035], [-3.552, 0.162, 19.032], [-1.116, -0.703, 19.044], [-4.938, -3.998, 18.882], [-2.019, 4.304, 18.97], [-5.944, 1.029, 18.711], [-6.864, -5.687, 20.553], [-2.993, -2.384, 20.669], [-7.792, -0.659, 20.566], [-3.976, 2.641, 20.527], [-3.002, 5.42, 21.184], [-6.893, 2.049, 21.142], [-2.071, 0.419, 21.222], [-5.853, -2.878, 21.213], [-2.002, 8.204, 21.81], [-5.858, 4.845, 21.748], [-1.088, 3.171, 21.79], [-4.931, -0.154, 21.8], [-3.451, 3.998, 23.518], [-7.331, 0.691, 23.559], [-2.486, -1.015, 23.406], [-6.347, -4.345, 23.313], [-1.509, 5.698, 23.279], [-5.365, 2.348, 23.238], [-0.574, 0.704, 23.438], [-4.414, -2.651, 23.514], [-3.912, 6.476, 23.629], [-7.774, 3.146, 23.639], [-3.011, 1.443, 23.634], [-6.852, -1.872, 23.618]]}}], "notes_on_the_results": {"notes": ["in all of its cells the two crystals have mixed, so the interface isn't abrupt: the barrier there is that of the mixed layer found, and not of the contact's own crystal and face, and the interface energy includes the heat of that reaction, as far as this thin cell and short search let it go", "the search could add or remove atoms at the chemical potentials given, as if from a reservoir, and the interface energy includes what that gained; had the two crystals been their only source, with pure elements left over, the same cells would give −0.20 J/m², or less if those elements reacted in turn"]}, "run_times": ["structure search with the learned potential PET-MAD, 2 runs (187 to 198 atoms): 1,091 to 1,622 s each on 16 vCPUs (AMD EPYC).", "r²SCAN relaxation in our DFT code, 2 runs (187 to 198 atoms): 546 to 884 s each on 16 vCPUs (AMD EPYC).", "r²SCAN single point in our DFT code (187 atoms): 426 s on 60 vCPUs (AMD EPYC).", "r²SCAN single point in our DFT code (198 atoms): 189 s on 60 vCPUs (AMD EPYC)."]}